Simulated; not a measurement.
{"formula": "PaV(PO4)2", "space_group": "P-3m1", "property": "altermagnetism and spin splitting", "method": {"name": "r²SCAN+U (U = 1 eV on V)", "program": "dft", "known_error": "Its classing of a given order agreed with a second analysis for all 137 antiferromagnets in our tests, so it is as sure as the calculated order and structure."}, "notes": ["These values belong to the calculated collinear order, which may well not be the real one, and another order would have others.", "The values leave out spin–orbit coupling.", "The remaining notes are on the crystal's structure and ground state.", "Few compounds of Pa have been made, so a missing competing phase is likelier than usual.", "A partly filled 5f shell has several states in r²SCAN, and a calculation can end in one that is up to 0.1 eV per atom above the lowest, with another gap and another ranking of the magnetic orders.", "The moments on protactinium are the spins alone, without the orbital moment, which opposes the spin and is usually as large or larger. The real moments on protactinium, and their order, may be quite different, or they may vanish.", "r²SCAN puts the filled 5f levels of protactinium too high and the empty ones too low, so the real gap may be much wider than r²SCAN's, as it was by 1.5 to 2 eV in our tests of three dioxides.", "With spin–orbit coupling a gap in r²SCAN+U is usually too narrow, so it needn't be nearer the real one than the gap without.", "r²SCAN+U can choose the wrong magnetic order, or give one to a crystal that really has none."], "values": {"is_altermagnet": false, "largest_spin_moment_within_a_sphere_μB": 2.19}, "structure": {"cell": {"a": 5.121, "c": 6.733}, "sites": [["Pa", "1a", 0, 0, 0], ["V", "1b", 0, 0, 0.5], ["P", "2d", "1/3", "2/3", 0.2121], ["O", "2d", "1/3", "2/3", 0.985], ["O", "6i", 0.1691, 0.8309, 0.2825]], "relaxed_in": "r²SCAN+U (U = 1 eV on V)", "starting_structure": "a calculated one from the Alexandria database"}, "ground_state": {"method": "r²SCAN+U", "program": "dft", "energy_above_hull_meV_per_atom": 58, "magnetic_order": "antiferromagnetic"}, "notes_on_the_results": {"notes": ["In the calculated order, spins are parallel out to 3.37 Å, and opposed in 2/3 of the Pa–Pa pairs at 5.12 Å and in 2/3 of the V–V pairs at 5.12 Å. The real crystal's pattern can be another.", "It isn't an altermagnet, since a translation takes one spin's atoms to the other's, which makes the two spins' bands the same at every k-point. None of the orders that were searched is one."]}}